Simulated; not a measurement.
{"formula": "In2S3", "space_group": "C2/m", "property": "elastic stiffness", "method": {"name": "r²SCAN, from the stresses under strains of about 1% with the atoms relaxed, at 0 K", "program": "dft", "known_error": "In our tests of r²SCAN on semiconductors and insulators without moments, the bulk modulus was typically 6% from the measured one (167 crystals), and the shear modulus 4%, mostly too high (57)."}, "notes": ["The constants are the independent ones, in Voigt's notation, with x along a and y in the plane of a and b.", "The first three moduli are a polycrystal's, as Hill's means of Reuss's and Voigt's bounds, and they give the sound speeds and the Debye temperature. The hydrostatic bulk modulus is a single crystal's, in the limit of zero pressure. The minimum conductivity is Cahill's estimate of what vibrations alone would carry in the same solid fully disordered, at high temperature, and isn't the crystal's.", "An elastically stable crystal can still have unstable vibrations.", "The remaining notes are on the crystal's structure and ground state.", "The gap in r²SCAN is typically 20 to 30% too narrow, by our tests."], "values": {"bulk_modulus_GPa": 48.3, "shear_modulus_GPa": 30.6, "young_modulus_GPa": 75.8, "poisson_ratio": 0.24, "elastically_stable": true, "elastic_constants_GPa": {"C11": 96.9, "C12": 27.2, "C13": 22.9, "C22": 101, "C23": 24.0, "C33": 89.9, "C44": 22.3, "C55": 29.9, "C66": 32.0, "C15": 1.1, "C25": -0.5, "C35": -3.1, "C46": -0.3}, "density_g_per_cm3": 4.66, "hydrostatic_bulk_modulus_GPa": 48.3, "bulk_modulus_bounds_GPa": [48.3, 48.4], "shear_modulus_bounds_GPa": [30.1, 31.1], "universal_anisotropy_index": 0.17, "bulk_over_shear_modulus": 1.58, "young_moduli_along_x_y_z_GPa": [86.2, 89.5, 80.8], "linear_compressibilities_along_x_y_z_per_TPa": [6.72, 6.26, 7.76], "longitudinal_sound_speed_km_per_s": 4.37, "transverse_sound_speed_km_per_s": 2.56, "mean_sound_speed_km_per_s": 2.84, "debye_temperature_K": 296, "minimum_lattice_thermal_conductivity_W_per_m_K": 0.65}, "measured": ["Measured on In2S3 (I41/amd): bulk modulus 57 GPa (powder, 300 K, synchrotron X-ray diffraction in a diamond anvil cell).", "Measured on In2S3 (I41/amd): bulk modulus 63 GPa (powder, high-pressure X-ray diffraction).", "Measured on In2S3 (β, I41/amd): density 4.613 g/cm³ (single crystal).", "Measured on In2S3 (β, I41/amd): density 4.63 g/cm³ (300 K)."], "structure": {"cell": {"a": 6.575, "b": 11.39, "c": 6.594, "beta": 109.81}, "sites": [["In", "2a", 0, 0, 0], ["In", "2d", 0, 0.5, 0.5], ["In", "4g", 0, 0.3419, 0], ["S", "4i", 0.2615, 0, 0.7434], ["S", "8j", 0.2478, 0.3397, 0.7711]], "relaxed_in": "r²SCAN", "starting_structure": "a calculated one from the Alexandria database"}, "ground_state": {"method": "r²SCAN", "program": "dft", "energy_above_hull_meV_per_atom": 32, "magnetic_order": "none"}, "notes_on_the_results": {"notes": ["The remaining notes are on the crystal's structure and ground state.", "The crystal lies 32 meV per atom above another structure of this formula, a measured one (COD 4000813) in space group I4_1/amd."]}, "run_times": {"this_property": ["r²SCAN relaxation in a fixed cell for the elastic constants, 9 runs (10 atoms, 100 k-points): from 5 s (3 steps) to 16 s (5 steps) on 16 vCPUs, summing to 82 s."]}}